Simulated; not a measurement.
{"formula": "La4Y3ScS8", "space_group": "R-3m", "property": "band gap", "method": {"name": "HSE06, without phonons or spin–orbit coupling", "program": "dft", "known_error": "In our tests HSE06 closed several narrow gaps, of up to 0.3 eV, and an optical one of 0.75 eV. A zero can also be false where the real crystal has a lower symmetry."}, "notes": ["The calculation keeps the crystal's symmetry, so it could miss a gap that needs orbitals or charges to order, or atoms to pair."], "structure": {"cell": {"a": 7.935, "c": 20.061}, "sites": [["La", "3a", 0, 0, 0], ["La", "9e", 0.5, 0, 0], ["Y", "9d", 0.5, 0, 0.5], ["Sc", "3b", 0, 0, 0.5], ["S", "6c", 0, 0, 0.2427], ["S", "18h", 0.1626, 0.8374, 0.5743]], "relaxed_in": "r²SCAN", "starting_structure": "a calculated one from the Alexandria database"}, "values": {"band_gap_eV": 0.0}, "ground_state": {"method": "r²SCAN", "program": "dft", "energy_above_hull_meV_per_atom": 17, "band_gap_eV": 0.0, "magnetic_order": "none"}, "run_times": {"this_property": ["HSE06 single point with band energies (16 atoms, 50 k-points, bands at 9 k-points): 51 s on 16 vCPUs (AMD EPYC)."]}}